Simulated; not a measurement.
{"formula": "Zr5Ru4Pd", "space_group": "P4/mmm", "property": "orbital make-up of the electronic states", "method": {"name": "r²SCAN, with Löwdin's projections of the states", "program": "our DFT code", "known_error": "In our tests on 61 crystals, our DFT code and VASP agreed within 0.05 eV on a centre and 1 point on a share nine times in ten, but another choice of orbitals often changes a share by 10 to 60% of itself, and typically moves a centre by 0.1 eV, or by 0.3 for an early metal's d and 0.7 for a metal's p."}, "notes": ["Our DFT code projects the states on free atoms' orbitals, made orthogonal by Löwdin's method, and our own script averages over energy, so counts and shares are approximate.", "A shell's centre is the mean energy of the middle 80% of its filled states, over all its element's atoms, and its marks are the means around their 10% and 90% points. Its count includes its share of the bonds, so a formally empty shell has one too.", "Energies are from the Fermi level, and states are counted down to −12 eV, or −17 for Zr 4d. A shell may have gaps between its marks, so its centre is a mean and needn't be a level. Weight in a distant band can pull a mark far out, and the centre too.", "Densities of states are of both spins, and are converged to about 5%, except beside narrow peaks and in dips. Those at the Fermi level are averaged over about 0.1 eV, so beside a steep edge they take in its tail.", "The rest of the states lies in shells that aren't named, such as most elements' outer s, or in no orbital, as between the atoms. Most metals' empty p shells aren't projected on, so their neighbours' counts and shares take in part of that weight."], "values": {"filled_shells": {"Zr 4d": {"electrons_per_atom": 2.9, "centre_eV": -2.84, "lower_mark_eV": -4.5, "upper_mark_eV": -0.7}, "Ru 4d": {"electrons_per_atom": 7.4, "centre_eV": -2.76, "lower_mark_eV": -4.2, "upper_mark_eV": -1.5}, "Pd 4d": {"electrons_per_atom": 9.2, "centre_eV": -3.65, "lower_mark_eV": -4.6, "upper_mark_eV": -2.1}}, "states_at_the_fermi_level_per_eV_per_atom": 0.53, "mean_states_per_eV_per_atom_in_ranges_from_the_fermi_level": {"−1.5 to 0 eV": 0.53, "−0.3 to 0 eV": 0.59, "0 to 0.3 eV": 0.41, "0 to 1.5 eV": 0.96}, "shares_at_the_fermi_level_percent": {"Zr 4d": 53, "Ru 4d": 23, "Pd 4d": 8, "the rest": 17}, "states_at_the_fermi_level_per_eV_per_atom_of_its_element": {"Zr 4d": 0.55, "Ru 4d": 0.3, "Pd 4d": 0.4}}, "structure": {"cell": {"a": 3.233, "c": 16.84}, "sites": [["Zr", "1a", 0, 0, 0], ["Zr", "2g", 0, 0, 0.1955], ["Zr", "2g", 0, 0, 0.392], ["Ru", "2h", 0.5, 0.5, 0.0976], ["Ru", "2h", 0.5, 0.5, 0.2937], ["Pd", "1d", 0.5, 0.5, 0.5]], "relaxed_in": "r²SCAN", "starting_structure": "a calculated one from the Alexandria database"}, "ground_state": {"method": "r²SCAN", "program": "our DFT code", "energy_above_hull_meV_per_atom": 30, "magnetic_order": "none"}, "notes_on_the_results": {"notes": ["Within 1.5 eV of the Fermi level the density of states, per eV and atom and averaged over about 0.1 eV, is highest (1.45) at +1.15 eV. Within 1.5 eV of the Fermi level it is lowest (0.28) at −0.55 eV."]}, "run_times": {"this_property": ["Our DFT code, r²SCAN single point with density of states (10 atoms, 363 k-points, 1,600-point k-mesh for the density of states): 22 s on 16 vCPUs (AMD EPYC)."]}}